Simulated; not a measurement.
{"formula": "Bi3O4F", "space_group": "C2/c", "property": "refractive index and optical absorption", "method": {"name": "r²SCAN with spin–orbit coupling, by independent particles, with the shift that would give HSE06's gap without the coupling, and without excitons, local fields or phonons", "program": "dft", "known_error": "In our tests it missed 15 measured gaps of compounds of Tl, Pb or Bi by 0.4 eV on average, mostly too low, and eight refractive indices were 4% too high."}, "notes": ["Each transition is smeared by 0.1 eV, which limits how well an onset is placed.", "The remaining notes are on the crystal's structure and ground state.", "With spin–orbit coupling a gap in r²SCAN is usually too narrow, so it needn't be nearer the real one than the gap without."], "caution": "The crystal's structure or ground state is in some doubt; see the notes after the results.", "values": {"refractive_index_at_long_wavelengths": 2.22, "electronic_permittivity": 4.94, "refractive_index_at_589_nm": 2.33, "refractive_index_at_589_nm_by_polarisation": {"along b": 2.29, "at 4° from a": 2.32, "nearly perpendicular to the ab plane": 2.39}, "birefringence_at_long_wavelengths": 0.082, "birefringence_at_589_nm": 0.1, "abbe_number": 15, "onset_of_direct_absorption_at_1_per_μm_eV": 3.32, "onset_above_band_gap_eV": 0.03, "onset_of_direct_absorption_at_10_per_μm_eV": 3.93, "direct_absorption_at_589_nm_per_μm": 0, "efficiency_of_an_ideal_solar_cell_0.5_μm_thick_by_direct_absorption_percent": 2.1}, "structure": {"cell": {"a": 17.566, "b": 5.648, "c": 5.762, "beta": 100.19}, "sites": [["Bi", "4e", 0, 0.7091, 0.25], ["Bi", "8f", 0.1567, 0.2093, 0.2829], ["O", "8f", 0.07, 0.4327, 0.111], ["O", "8f", 0.1013, 0.0448, 0.5485], ["F", "4c", 0.25, 0.25, 0]], "relaxed_in": "r²SCAN", "starting_structure": "a calculated one from the Materials Project"}, "ground_state": {"method": "r²SCAN", "program": "dft", "energy_above_hull_meV_per_atom": 31, "magnetic_order": "none"}, "notes_on_the_results": {"notes": ["Every transition is moved up by 0.59 eV, which without the coupling would make the least direct gap 3.59 eV, as in HSE06. The coupling narrows r²SCAN's least direct gap by 0.30 eV, to 2.70 eV, which the shift makes 3.29 eV. It narrows r²SCAN's band gap by 0.29 eV, and the same change turns the 3.57 eV in HSE06 into 3.28 eV.", "Some polarisation reaches 1 per μm at 3.29 eV, and at 3.48 eV all of them do, a spread of 0.18 eV. The first polarisation lies along a and the last along b, 90° apart.", "Up to 10 eV, the mean ε₂, smoothed by 0.1 eV, has a peak of 6.2 at 6.4 eV.", "Without the coupling, by the same functional and shift, absorption would reach 1 per μm at 3.63 eV, which is 0.06 eV above its band gap of 3.57 eV; the spread between polarisations would be 0.38 eV; the index at 589 nm would be 2.26; the Abbe number would be 19.0; a film's efficiency would be 0.8%.", "The remaining notes are on the crystal's structure and ground state.", "Another structure of this formula, one from the Materials Project in space group P2/c, lies 17 meV per atom below the crystal.", "Without spin–orbit coupling, a wide gap in r²SCAN of an oxide of Bi is typically within about 10% of the measured edge of absorption."]}, "run_times": {"this_property": ["r²SCAN single point (16 atoms, 36 k-points): 27 s on 4 vCPUs (Intel Xeon).", "r²SCAN single point (16 atoms, 147 k-points): 8 s on 16 vCPUs (AMD EPYC).", "HSE06 single point with band energies (16 atoms, 36 k-points, bands at 2 k-points): 23 s on 16 vCPUs (AMD EPYC).", "r²SCAN+SOC single point with band energies (16 atoms, 36 k-points, with a search for the band edges over many further k-points): 13 s on 16 vCPUs (AMD EPYC).", "r²SCAN+SOC single point with independent-particle optics (16 atoms, 60 k-points, 1,620-point k-mesh for the optics, 266 bands): 13 min on 16 vCPUs (AMD EPYC).", "r²SCAN single point with independent-particle optics (16 atoms, 60 k-points, 1,620-point k-mesh for the optics, 133 bands): 91 s on 16 vCPUs (AMD EPYC).", "r²SCAN single point with independent-particle optics (16 atoms, 60 k-points, 133 bands, k·p interpolation between the k-points): 76 s on 4 vCPUs (AMD EPYC).", "Together these used 4.2 vCPU-hours."]}}